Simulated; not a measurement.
{"formula": "BaPr2Sc2O7", "space_group": "P4_2/mnm", "property": "point defect", "of": {"defect": "Zr on Pr's site"}, "method": {"name": "r²SCAN supercell at one k-point, searched from several starting structures in PBEsol, corrected for its size, and set against HSE06's band edges", "program": "VASP 6.6.1, with our DFT code for the band edges and the permittivity, and pydefect 0.10.1 for the correction"}, "notes": ["Charges from +1 to −1 were calculated, in a supercell of 192 atoms whose images lie 11.6 Å apart. There, at one mean-value k-point, away from Γ, VASP relaxed eleven defect structures with PBEsol, and then, with r²SCAN, the best at each charge that the defect held. A relaxation stops, often at its first step in the second functional, once it is predicted to gain under 4 meV more in the first or 8 meV in the second, and that gain is counted. One that runs out of steps may have up to 50 meV left. The size correction (after Kumagai and Oba) uses a static permittivity of 21.", "Aligned by the mean electrostatic potential, HSE06's valence-band top lies 0.71 eV below r²SCAN's, and its conduction-band bottom 0.33 eV above r²SCAN's, whose gap is 4.13 eV with the supercell's settings. The 4f electrons of Pr are held in the core, so any band edge, level or trapping that they would bring is left out. Unless it is said below, a deep level stays put while those edges move, so its depth changes by that edge's shift.", "The competing phases have Pr only as trivalent, so a real phase with another valence could raise the defect's least cost.", "Where Zr has a partly filled d or f shell, its levels are less sure, since r²SCAN misplaces such a shell.", "The remaining notes are on the crystal's structure and ground state.", "Pr is calculated as trivalent, with its 4f electrons held in the core, so their moment and levels are left out. Its PAW file is pslibrary's, regenerated with an added f projector that was set by agreement with VASP.", "Pr's filled 4f level can really lie above the anions' bands, and narrow the gap greatly.", "The gap in r²SCAN is usually too narrow, unless a real 4f level lies inside it."], "caution": "Some of these results are doubtful; see the notes after them.", "structure": {"cell": {"a": 5.812, "c": 20.51}, "sites": [["Ba", "4f", 0.2408, 0.2408, 0], ["Pr", "8j", 0.2278, 0.2278, 0.1836], ["Sc", "8j", 0.2436, 0.2436, 0.3996], ["O", "4e", 0, 0, 0.0939], ["O", "4e", 0, 0, 0.3736], ["O", "4g", 0.283, 0.717, 0], ["O", "8h", 0, 0.5, 0.1116], ["O", "8j", 0.3087, 0.3087, 0.2918]], "relaxed_in": "r²SCAN", "starting_structure": "a calculated one from the Materials Project"}, "values": {"host_band_gap_eV": 5.18, "stable_charges": [1, 0, -1], "transition_levels": [{"charges": "+1/0", "above_valence_band_eV": 4.78, "below_conduction_band_eV": 0.4, "kind": "electron localised at the defect"}, {"charges": "0/-1", "above_valence_band_eV": null, "below_conduction_band_eV": null}], "formation_energy_with_fermi_level_at_valence_band_top_eV": {"+1": -2.98, "0": 1.8, "-1": 6.8}, "formation_energy_with_fermi_level_in_mid_gap_eV": -0.39, "growth_for_these_energies": {"favours_the_defect": "most", "chemical_potentials_from_elements_at_0_K_eV": {"Zr": -0.03, "Pr": -0.21}, "in_equilibrium_with": ["solid PrScO₃ from the Materials Project", "solid Sc₂O₃ from the Materials Project", "solid Zr₃O from the Materials Project", "solid BaZrO₃ from the Materials Project"]}, "unpaired_electrons_outside_4f_shells": {"+1": 0, "0": 1, "-1": 0}, "capture_of_a_carrier": {"charge_before": 0, "captures": "hole", "zero_phonon_line_eV": 4.78, "relaxation_energy_eV": 1.16, "mean_phonon_energy_meV": 58, "huang_rhys_factor": 20.0, "classical_barrier_to_nonradiative_capture_eV": 2.84, "emission_peak_if_radiative_eV": 3.62, "emission_width_at_300_K_eV": 0.68}}, "ground_state": {"method": "r²SCAN", "program": "our DFT code", "energy_above_hull_meV_per_atom": 0, "magnetic_order_without_4f_moments": "none"}, "notes_on_the_results": {"notes": ["At the level (+1/0) the electron is localised on a single Zr (one with 7 O neighbours). Its energy is taken from the orbital that it fills, in the distorted cell with that orbital empty, since r²SCAN would spread it out, and moves with the conduction-band bottom from r²SCAN to HSE06. The level (0/−1) isn't settled, since if the localised electron comes out too deep, it comes out too near the conduction band. The crossing (+1/−1) doesn't depend on that, and lies 4.89 eV above the valence-band top.", "At a charge of +1, it has 7 O at 2.00 to 2.43 Å, where Pr had 7 O at 2.32 to 2.62 Å. At a charge of −1, it has 5 O at 2.03 to 2.58 Å, where Pr had 7 O at 2.32 to 2.62 Å (of which 2 O are now 3.33 to 3.37 Å away), and lies 0.5 Å off the site. At a charge of 0 the defect has the localised electron. 82% of its orbital is on one Zr. The Zr's 7 bonds to O, of 2.00 to 2.43 Å, change by between −0.05 and +0.82 Å. The Zr moves 0.29 Å relative to those neighbours.", "At a charge of 0 the defect can capture a hole from the valence-band top, which frees 4.78 eV. The atoms then move, by 4.4 amu^½ Å in mass-weighted distance, and give 1.16 eV to phonons, so the emission peaks at 3.62 eV. Of that relaxation, 0.23 eV is the correction for the cell's size, mostly for the ions' polarisation beyond it. The motion and its forces are only those within the cell. By the forces that set off that motion, the phonons' mean energy is 58 meV, and so the Huang–Rhys factor is 20. That makes the band 0.61 eV wide at half its height in the cold, and 0.68 eV at 300 K. The two states' parabolas cross 2.8 eV up, which is the classical barrier to capture without light. Any error in HSE06's gap passes into these energies. Stiff modes rule the phonons' mean energy, so the Huang–Rhys factor is a lower bound. This isn't the light of a transition within Zr's own d or f shells, which wasn't calculated. The hole is taken from its band's edge, though by this method it first traps itself in this crystal, by 0.47 eV, which would lower the zero-phonon line by as much. In our tests in GaN, this method's emission peaks were 0.15 to 0.9 eV too low.", "Whether the perfect crystal traps an electron as deeply isn't known.", "These numbers aren't settled, and are only for information. Counted from the valence-band top, the runs put the level (0/−1) at 5.00 eV.", "O₂ is taken as no richer than at 1000 K and 1 bar, and all else is at 0 K. With the Fermi level less than 2.98 eV above the valence-band top its energy is below zero, so it would form until it had pushed the Fermi level back.", "The charge 0 is stable by only 0.11 eV, which is within this method's error, so it may not be stable at all. Each charge's spin was chosen at a k-point that splits degenerate levels, and in PBEsol unless another came close there, so a higher one may be the true one. Only the nearest neighbours are listed, so longer bonds may be left out. HSE06 often makes so wide a gap too narrow, by a few tenths of an eV or, in the widest, by over 2 eV, so levels may lie further from one edge or both than is given, and one just inside the true gap may be missed. The edges' error also passes into the formation energies of charged states, and of those with a shallow or localised carrier."], "on_the_method": {"known_error": "Twenty donors' levels were 0.15 eV from measured ones on average, but the seven deeper than 0.1 eV were 0.4 off and the worst 1.4; formation energies were 0.5 eV off for Schottky and Frenkel pairs, nearly all in halides, and a like calculation of neutral oxygen vacancies was 0.8 eV off."}}, "run_times": {"this_property": ["Our DFT code, r²SCAN single point (48 atoms, 16 k-points): 26 s on 4 vCPUs (AMD EPYC).", "Our DFT code, HSE06 single point with band energies (48 atoms, 16 k-points, bands at 1 k-point): 3.0 min on 32 vCPUs (Intel Xeon).", "Our DFT code, r²SCAN single point with band energies (48 atoms, 36 k-points, bands at 4 k-points): 16 s on 16 vCPUs (AMD EPYC).", "Our DFT code, r²SCAN DFPT Γ-point phonons, permittivity and Born charges with their ground state (48 atoms, 16 k-points, 16-point k-mesh for the field's response in a reduced basis): 40 min on 16 vCPUs (AMD EPYC).", "pydefect, finite-size charge corrections, 18 runs: 3 to 10 s each on 4 vCPUs, summing to 74 s.", "Its runs, timed or not, include those on the perfect crystal, and any on an element, but not those behind its hull of competing phases."]}}